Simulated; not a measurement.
{"formula": "Sr4Bi2N", "space_group": "Cmmm", "property": "relaxed structure and formation energy", "method": {"name": "r²SCAN+rVV10", "program": "dft"}, "notes": ["A learned potential took the relaxation's first steps, and DFT finished it. No distortion of lower symmetry was looked for, except any that an order of spins or orbitals brings, so the crystal may be unstable against one.", "The values with spin–orbit coupling rest on a further run, with no atom moved. All the others leave it out.", "The hull is built from a list of measured and predicted phases of these elements, in the same method. Most of those were relaxed by a learned potential and then loosely by DFT, which in a few left the potential's cell as it was.", "Without spin–orbit coupling, which lowers free atoms of Tl, Pb, Bi and Po, the cohesive energy is too high.", "The states at the Fermi level are averaged over about 0.1 eV.", "A label such as Sr1 counts that element's sites, in the structure's order.", "The formation energy is relative to fcc Sr (ferromagnetic in r²SCAN+rVV10, unlike the real metal; the moments lower that metal by about 8 meV per Sr atom), rhombohedral Bi and N₂ molecules.", "Our list of phases has no other structure of this formula, so none was compared."], "values": {"formation_energy_eV_per_atom": -0.987, "energy_above_hull_meV_per_atom": 104, "cohesive_energy_eV_per_atom": 3.51, "band_gap_eV": 0.0, "states_at_fermi_level_per_eV_per_atom": 0.54, "unenhanced_sommerfeld_coefficient_mJ_per_K2_per_mol_of_atoms": 1.27, "density_g_per_cm3": 6.09, "volume_Å3_per_atom": 30.48, "magnetic_order": "none", "formation_energy_with_spin_orbit_eV_per_atom": -0.992, "band_gap_with_spin_orbit_eV": 0.0, "states_at_fermi_level_with_spin_orbit_per_eV_per_atom": 0.5, "dimensions_of_bonding": 3, "is_polar": false, "nearest_neighbours_Å": {"Sr–N": 2.51, "Sr–Bi": 3.49}, "neighbours": {"Sr1": "2 N at 2.64 Å (180° apart) and 4 Bi at 3.49 Å", "Sr2": "2 N at 2.51 Å (180° apart) and 4 Bi at 3.59 Å", "Sr3": "1 N at 2.60 Å, 6 Sr (2 at 3.61, 2 at 3.71 and 2 at 3.89 Å) and 6 Bi (4 at 3.65 and 2 at 3.93 Å)", "Bi": "10 Sr at 3.49 to 3.93 Å", "N": "6 Sr (2 at 2.51, 2 at 2.60 and 2 at 2.64 Å) [NSr₆ octahedron]"}, "lowest_mixture_of_other_formulas": [{"formula": "Sr3BiN", "space_group": "Pm-3m", "share_of_atoms": 0.51, "formation_energy_eV_per_atom": -1.11, "structure_is_from": "the Materials Project"}, {"formula": "Sr4Bi3", "space_group": "Pbam", "share_of_atoms": 0.429, "formation_energy_eV_per_atom": -1.121, "structure_is_by_analogy": true}, {"formula": "SrN2", "space_group": "I4/mmm", "share_of_atoms": 0.061, "formation_energy_eV_per_atom": -0.73, "structure_is_from": "the Materials Project"}], "energy_above_that_mixture_meV_per_atom": 104}, "structure": {"cell": {"a": 5.277, "b": 16.115, "c": 5.018}, "sites": [["Sr", "2a", 0, 0, 0], ["Sr", "2c", 0.5, 0, 0.5], ["Sr", "4i", 0, 0.3385, 0], ["Bi", "4j", 0, 0.1506, 0.5], ["N", "2b", 0.5, 0, 0]], "relaxed_in": "r²SCAN+rVV10", "before_relaxation": {"source": "a calculated one from the Alexandria database", "space_group": "Cmmm", "cell": {"a": 5.341, "b": 16.313, "c": 5.091}, "sites": [["Sr", "2a", 0, 0, 0], ["Sr", "2c", 0.5, 0, 0.5], ["Sr", "4i", 0, 0.3398, 0], ["Bi", "4j", 0, 0.152, 0.5], ["N", "2b", 0.5, 0, 0]]}}, "notes_on_the_results": {"notes": ["The Sr₄Bi₃ in the mixture lies 22 meV per atom below a measured form, which is in space group I-43d (COD 4344124).", "No lower state came from starting with parallel or opposed spins."], "on_the_method": {"known_error": "On compounds with a large volume per atom in our tests, it missed measured formation enthalpies by 0.06 eV per atom and volumes by 1.7% on average. Its competing phases and elements may have used any of our builds. Put on one zero, their energies agreed within 0.13 meV per atom in nine of ten, but about one magnetic run in fifty ended in another state."}}, "run_times": {"relaxation_and_ground_state": ["The learned potential PET-MAD, first guess at the structure, which DFT may not use (7 atoms): 13 s on 4 vCPUs (AMD EPYC).", "r²SCAN+rVV10 single point, 7 runs (7 atoms): from 12 s (200 k-points, light settings) to 34 s (200 k-points, spin-polarised, light settings) on 4 vCPUs (Intel Xeon), summing to 2.6 min.", "r²SCAN+rVV10 single point, 4 runs (14 atoms, spin-polarised, light settings): from 12 s to 21 s (both of those: 96 k-points) on 16 vCPUs (Intel Xeon), summing to 61 s.", "r²SCAN+rVV10 relaxation (7 atoms, 200 k-points, 5 steps): 16 s on 16 vCPUs (Intel Xeon).", "r²SCAN+rVV10 single point with band energies (7 atoms, 224 k-points, bands at 186 k-points): 17 s on 16 vCPUs (Intel Xeon).", "r²SCAN+rVV10 single point with density of states (7 atoms, 100 k-points, 800-point k-mesh for the density of states): 12 s on 16 vCPUs (Intel Xeon).", "r²SCAN+rVV10+SOC single point with density of states (7 atoms, 100 k-points, 800-point k-mesh for the density of states): 36 s on 16 vCPUs (Intel Xeon).", "Together these used 49 vCPU-minutes."]}}